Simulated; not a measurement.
{"formula": "Sr2YTaO6", "space_group": "P2_1/c", "property": "elastic stiffness", "method": {"name": "r²SCAN, from the stresses under strains of about 1% with the atoms relaxed, at 0 K", "program": "dft", "known_error": "In our tests of r²SCAN on semiconductors and insulators without moments, the bulk modulus was typically 6% from the measured one (167 crystals), and the shear modulus 4%, mostly too high (57)."}, "notes": ["The constants are the independent ones, in Voigt's notation, with x along a and y in the plane of a and b.", "The first three moduli are a polycrystal's, as Hill's means of Reuss's and Voigt's bounds, and they give the sound speeds and the Debye temperature. The hydrostatic bulk modulus is a single crystal's, in the limit of zero pressure. The minimum conductivity is Cahill's estimate of what vibrations alone would carry in the same solid fully disordered, at high temperature, and isn't the crystal's.", "An elastically stable crystal can still have unstable vibrations.", "The values leave out spin–orbit coupling.", "The remaining notes are on the crystal's structure and ground state.", "In a wide-gap oxide of Ti, V, Nb, Ta, Mo or W, the gap in r²SCAN is typically 0 to 15% below the measured edge of absorption, by our tests."], "values": {"bulk_modulus_GPa": 150, "shear_modulus_GPa": 79.8, "young_modulus_GPa": 203, "poisson_ratio": 0.27, "elastically_stable": true, "elastic_constants_GPa": {"C11": 245, "C12": 116, "C13": 92.4, "C22": 248, "C23": 83.5, "C33": 271, "C44": 82.4, "C55": 74.3, "C66": 89.3, "C15": -1.5, "C25": 6.3, "C35": -7.4, "C46": 6.1}, "density_g_per_cm3": 6.38, "hydrostatic_bulk_modulus_GPa": 150, "bulk_modulus_bounds_GPa": [150, 150], "shear_modulus_bounds_GPa": [78.9, 80.6], "universal_anisotropy_index": 0.11, "bulk_over_shear_modulus": 1.88, "young_moduli_along_x_y_z_GPa": [178, 185, 227], "linear_compressibilities_along_x_y_z_per_TPa": [2.16, 2.25, 2.26], "longitudinal_sound_speed_km_per_s": 6.34, "transverse_sound_speed_km_per_s": 3.54, "mean_sound_speed_km_per_s": 3.94, "debye_temperature_K": 485, "minimum_lattice_thermal_conductivity_W_per_m_K": 1.3}, "structure": {"cell": {"a": 5.808, "b": 5.883, "c": 10.069, "beta": 125.03}, "sites": [["Sr", "4e", 0.258, 0.0362, 0.7497], ["Y", "2a", 0, 0, 0], ["Ta", "2d", 0.5, 0, 0.5], ["O", "4e", 0.1848, 0.0237, 0.2655], ["O", "4e", 0.2678, 0.6973, 0.041], ["O", "4e", 0.3502, 0.226, 0.0447]], "relaxed_in": "r²SCAN", "starting_structure": "a measured one from the Crystallography Open Database"}, "ground_state": {"method": "r²SCAN", "program": "dft", "energy_above_hull_meV_per_atom": 0, "magnetic_order": "none"}, "run_times": {"this_property": ["r²SCAN relaxation in a fixed cell for the elastic constants, 5 runs (20 atoms, 72 k-points): from 15 s (1 step) to 45 s (4 steps) on 4 vCPUs, summing to 2.3 min.", "r²SCAN relaxation in a fixed cell for the elastic constants, 3 runs (20 atoms, 72 k-points): from 23 s (4 steps) to 25 s (5 steps) on 16 vCPUs, summing to 73 s.", "r²SCAN relaxation in a fixed cell for the elastic constants (20 atoms, 72 k-points, 5 steps): 4 s on one H100 GPU.", "Together these used 29 vCPU-minutes and 4 s of an H100."]}}